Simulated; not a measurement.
{"formula": "Ca3PdPt2", "space_group": "Cmmm", "property": "Bader charges", "method": {"name": "r²SCAN, with Bader's analysis of the density", "program": "our DFT code", "known_error": "In our tests on over 100 crystals, our DFT code's and VASP's mean charges of an element differed by 0.01 e in the median, and by about 0.3 e at most, in perchlorates, where our DFT code's match a calculation with all the electrons."}, "notes": ["A Bader charge is not an oxidation state: in a salt it's usually smaller, and in an alloy it also counts how the atoms share the space.", "Our own script averages the atoms' charges, and gives any maximum of the density on a bond between two like atoms of a non-metal or metalloid to those atoms.", "Electrons between the atoms, as in an electride, count as an atom's unless the density has a maximum there.", "The values leave out spin–orbit coupling."], "structure": {"cell": {"a": 4.912, "b": 14.771, "c": 3.476}, "sites": [["Ca", "2a", 0, 0, 0], ["Ca", "4i", 0, 0.3299, 0], ["Pd", "2c", 0.5, 0, 0.5], ["Pt", "4j", 0, 0.1635, 0.5]], "relaxed_in": "r²SCAN", "starting_structure": "a calculated one from the Alexandria database"}, "values": {"mean_charges_e": {"Ca": 1.36, "Pd": -1.11, "Pt": -1.48}, "mean_basin_volumes_Å3": {"Ca": 12.8, "Pd": 27.5, "Pt": 30.1}}, "ground_state": {"method": "r²SCAN", "program": "our DFT code", "energy_above_hull_meV_per_atom": 34, "magnetic_order": "none"}, "run_times": {"this_property": ["Our DFT code, r²SCAN single point with Bader charges (6 atoms, 672 k-points): 23 s on 4 vCPUs (AMD EPYC)."]}}